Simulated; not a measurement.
{"formula": "Y2BiIrO8", "space_group": "Cmmm", "property": "magnetic ordering temperature, exchange couplings and magnons", "method": {"name": "r²SCAN fit to collinear orders' energies, with a classical Monte Carlo", "program": "The DFT code and UppASD 6.0.2", "known_error": "On insulators in our tests, it came within a quarter of the measured ordering temperature for 8 of 17, and was mostly too high."}, "notes": ["The couplings are from the energies of collinear orders, with the relaxed crystal held. 10 runs were made, in cells of up to 24 atoms. The k-meshes have 30 to 36 points.", "The magnons are from linear spin-wave theory without anisotropy.", "The Curie–Weiss temperature is much rougher than an ordering temperature, and can have the wrong sign where couplings compete.", "A coupling's neighbours are the number of such pairs that an atom of its first site has, on average.", "With the same couplings, quantum spins S would have mean-field and Curie–Weiss temperatures (S + 1)/S times as large as these classical ones.", "The values leave out spin–orbit coupling.", "The remaining notes are on the crystal's structure and ground state.", "The magnetic orders were compared without spin–orbit coupling, which is strong on Ir, and can change which is lowest.", "r²SCAN can choose the wrong magnetic order, or give one to a crystal that really has none."], "caution": "The crystal's structure or ground state is in some doubt; see the notes after the results.", "structure": {"cell": {"a": 6.93, "b": 7.125, "c": 6.652}, "sites": [["Y", "4k", 0, 0, 0.2552], ["Bi", "2b", 0.5, 0, 0], ["Ir", "2c", 0.5, 0, 0.5], ["O", "4g", 0.1991, 0, 0], ["O", "4h", 0.2258, 0, 0.5], ["O", "8n", 0, 0.3209, 0.2705]], "relaxed_in": "r²SCAN", "starting_structure": "a calculated one from the Alexandria database"}, "values": {"neel_temperature_K": 42, "mean_field_temperature_K": 63, "curie_weiss_temperature_K": -76, "model_keeps_the_order": true, "magnon_bandwidth_meV": 18, "fastest_magnon_speed_km_per_s": 8.9, "slowest_magnon_speed_km_per_s": 6.4, "mean_spins_with_what_they_induce_μB": {"Ir": 2.0}, "chief_couplings": [{"pair": "Ir–Ir", "distance_Å": 4.97, "neighbours": 4, "spins": "opposed", "J_meV": -3.76}, {"pair": "Ir–Ir", "distance_Å": 6.65, "neighbours": 2, "spins": "opposed", "J_meV": -1.48}, {"pair": "Ir–Ir", "distance_Å": 6.93, "neighbours": 2, "spins": "parallel", "J_meV": -0.85}]}, "ground_state": {"method": "r²SCAN", "program": "dft", "energy_above_hull_meV_per_atom": 39, "magnetic_order": "antiferromagnetic"}, "notes_on_the_results": {"notes": ["They are fitted to E = −Σ J e·e over pairs of unit vectors, so a positive J favours parallel spins. There are 4 couplings, out to 8.3 Å, which take in those of longer bonds. Of the couplings, 1 is too small to tell from none, and taken as none. The fit has no separate term for one bond within that reach. The fit misses the energies by 0.47 meV per spin, where those energies span 18 meV per spin. So large a misfit could hide weak couplings that matter, so the results are rough.", "All of one atom's couplings add up to: Ir +16.3 meV. In such a sum each counts as positive where it favours this order. In the model, parallel spins lie 18 meV per spin above this order, with the structure held.", "In the model this order is stable against every small turn, so no spiral, canting or other order lies lower.", "The remaining notes are on the crystal's structure and ground state.", "Without a U, the gap in r²SCAN of a compound with moments on an open d shell can be several times too narrow."]}, "run_times": {"this_property": ["r²SCAN single point, 8 runs (24 atoms, spin-polarised): from 22 s (32 k-points) to 56 s (36 k-points) on 4 vCPUs (AMD EPYC), summing to 4.5 min.", "r²SCAN single point, 2 runs (24 atoms, 36 k-points, spin-polarised): 9 s each on 16 vCPUs (AMD EPYC).", "UppASD, classical Heisenberg Monte Carlo temperature scan with the model's ground state and spin waves (2 spins and 8 couplings per cell, supercells of some thousands of spins): 23 s on 16 vCPUs (AMD EPYC).", "Together these used 29 vCPU-minutes."]}}